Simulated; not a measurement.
{"formula": "LaBi5O9", "space_group": "Cm", "property": "relaxed structure and formation energy", "method": {"name": "r²SCAN+rVV10", "program": "dft", "known_error": "On layered crystals in our tests, it missed measured formation enthalpies by 0.08 eV per atom and volumes by 1.9% on average. Its competing phases and elements may have used any of our builds. Put on one zero, their energies agreed within 0.13 meV per atom in nine of ten, but about one magnetic run in fifty ended in another state."}, "notes": ["The values with spin–orbit coupling rest on a further run, with no atom moved. All the others leave it out. In our tests on four compounds of Pb, formation energies lay 0.12 eV per atom below measured enthalpies on average without the coupling, and 0.03 below with it.", "The hull is built from a list of measured and predicted phases of these elements, in the same method. Most of those were relaxed by a learned potential and then loosely by DFT, which in a few left the potential's cell as it was.", "Without spin–orbit coupling, which lowers free atoms of Tl, Pb, Bi and Po, the cohesive energy is too high.", "A label such as Bi1 counts that element's sites, in the structure's order.", "The formation energy is relative to double hcp La, rhombohedral Bi and O₂ molecules.", "Our list of phases has no other structure of this formula, so none was compared.", "The gap in r²SCAN+rVV10 is typically 20 to 30% too narrow, by our tests."], "caution": "Some of these results are doubtful; see the notes after them.", "structure": {"cell": {"a": 18.381, "b": 3.945, "c": 6.868, "beta": 98.83}, "sites": [["La", "2a", 0, 0, 0], ["Bi", "2a", 0.1603, 0, 0.4191], ["Bi", "2a", 0.3268, 0, 0.0875], ["Bi", "2a", 0.494, 0, 0.5027], ["Bi", "2a", 0.6639, 0, 0.8799], ["Bi", "2a", 0.8231, 0, 0.6035], ["O", "2a", 0.0418, 0, 0.3732], ["O", "2a", 0.133, 0, 0.0575], ["O", "2a", 0.2248, 0, 0.7384], ["O", "2a", 0.3374, 0, 0.4284], ["O", "2a", 0.4417, 0, 0.1295], ["O", "2a", 0.5451, 0, 0.8274], ["O", "2a", 0.6304, 0, 0.541], ["O", "2a", 0.8439, 0, 0.9406], ["O", "2a", 0.9374, 0, 0.6509]], "relaxed_in": "r²SCAN+rVV10", "before_relaxation": {"source": "a calculated one from the Alexandria database", "space_group": "Cm", "cell": {"a": 18.781, "b": 3.991, "c": 6.975, "beta": 98.63}, "sites": [["La", "2a", 0, 0, 0], ["Bi", "2a", 0.1558, 0, 0.4144], ["Bi", "2a", 0.3271, 0, 0.0899], ["Bi", "2a", 0.4937, 0, 0.503], ["Bi", "2a", 0.6616, 0, 0.8735], ["Bi", "2a", 0.8221, 0, 0.6054], ["O", "2a", 0.0374, 0, 0.3704], ["O", "2a", 0.1304, 0, 0.0662], ["O", "2a", 0.2172, 0, 0.7428], ["O", "2a", 0.3286, 0, 0.426], ["O", "2a", 0.4417, 0, 0.1297], ["O", "2a", 0.5425, 0, 0.8281], ["O", "2a", 0.625, 0, 0.5359], ["O", "2a", 0.8388, 0, 0.9412], ["O", "2a", 0.9355, 0, 0.6529]]}}, "values": {"formation_energy_eV_per_atom": -1.693, "energy_above_hull_meV_per_atom": 76, "cohesive_energy_eV_per_atom": 4.53, "band_gap_eV": 1.53, "gap_is_direct": true, "least_direct_gap_eV": 1.53, "density_g_per_cm3": 8.96, "volume_Å3_per_atom": 16.4, "magnetic_order": "none", "formation_energy_with_spin_orbit_eV_per_atom": -1.547, "band_gap_with_spin_orbit_eV": 1.47, "least_direct_gap_with_spin_orbit_eV": 1.47, "dimensions_of_bonding": 2, "is_polar": true, "nearest_neighbours_Å": {"Bi–O": 2.08, "La–O": 2.42}, "neighbours": {"La": "8 O at 2.42 to 2.84 Å [LaO₈ cube]", "Bi1": "5 O at 2.15 to 2.46 Å", "Bi2": "5 O (4 at 2.09 to 2.32 and 1 at 2.81 Å)", "Bi3": "8 O at 2.28 to 2.85 Å [BiO₈ cube]", "Bi4": "6 O at 2.16 to 2.53 Å", "Bi5": "6 O (4 at 2.08 to 2.35 and 2 at 2.92 Å) [1 more O at 3.50 Å]", "O1": "3 Bi (1 at 2.15 and 2 at 2.39 Å) and 1 La at 2.56 Å", "O2": "1 La at 2.42 Å and 3 Bi (2 at 2.43 and 1 at 2.46 Å)", "O3": "6 Bi at 2.33 to 2.92 Å", "O4": "4 Bi (1 at 2.32, 2 at 2.35 and 1 at 2.85 Å)", "O5": "2 Bi at 2.09 and 2.60 Å and 2 La at 2.47 Å", "O6": "2 Bi at 2.16 and 2.28 Å and 2 La at 2.51 Å", "O7": "4 Bi (2 at 2.24, 1 at 2.31 and 1 at 2.48 Å)", "O8": "3 Bi (2 at 2.26 and 1 at 2.29 Å) and 1 La at 2.84 Å", "O9": "3 Bi (1 at 2.08 and 2 at 2.52 Å) and 1 La at 2.49 Å"}, "shortest_distances_of_other_pairs_Å": {"Bi–Bi": 3.65, "La–Bi": 3.79, "La–La": 3.95}, "lowest_mixture_of_other_formulas": [{"formula": "Bi2O3", "space_group": "P2_1/c", "share_of_atoms": 0.556, "formation_energy_eV_per_atom": -1.346, "structure_is_from": "the Materials Project"}, {"formula": "La3Bi5O12", "space_group": "I-43m", "share_of_atoms": 0.444, "formation_energy_eV_per_atom": -2.297, "structure_is_by_analogy": true}], "energy_above_that_mixture_meV_per_atom": 76}, "notes_on_the_results": {"notes": ["DFT reaches this structure both by itself and after a learned potential has taken the relaxation's first steps. Its relaxation looked for no distortion of lower symmetry, except any that an order of spins or orbitals brings. A separate calculation of its harmonic phonons, in the same method, gave an imaginary mode. That may mean that the crystal would distort at 0 K. These values are for the structure as given.", "Through its 8 O, La shares edges with 2 La and 10 Bi. Through its 5 to 8 O, each Bi shares edges with 1 to 4 La and 3 to 8 Bi, and corners with 0 to 7 Bi.", "The strongest bonds, judged by their lengths, form layers, and the shortest contact between those is Bi–O at 2.81 Å.", "No moments survive from a start with parallel spins.", "The band gap is direct, at the zone-boundary point k = (0.5, 0.5, −0.5). Here k is in the reciprocal axes of the conventional cell."]}, "run_times": {"relaxation_and_ground_state": ["The learned potential PET-MAD, first guess at the structure, which DFT may not use (15 atoms): 14 s on 4 vCPUs (AMD EPYC).", "r²SCAN+rVV10 single point, 3 runs (15 atoms): from 14 s (30 k-points) to 40 s (36 k-points, spin-polarised) on 4 vCPUs, summing to 78 s.", "r²SCAN+rVV10 relaxation, 3 runs (15 atoms): from 13 s (160 k-points, 2 steps) to 18 s (36 k-points, 11 steps) on 16 vCPUs (AMD EPYC), summing to 45 s.", "r²SCAN+rVV10 single point with band energies (15 atoms, 36 k-points, bands at 98 k-points): 15 s on 16 vCPUs (AMD EPYC).", "r²SCAN+rVV10 single point with band energies (15 atoms, 36 k-points, bands at 25 k-points): 14 s on 4 vCPUs (AMD EPYC).", "r²SCAN+rVV10+SOC single point with band energies (15 atoms, 30 k-points, bands at 10 k-points): 15 s on 16 vCPUs (AMD EPYC).", "Together these used 27 vCPU-minutes."]}}